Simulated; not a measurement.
{"formula": "SrFe3(PO4)3", "space_group": "Imma", "property": "a calculation that gave no result", "of": {"calculation": "the electrons' response", "settings": {"functional": "hse06"}}, "method": {"name": "the electrons' response in HSE06, for the crystal as relaxed in r²SCAN+U (U = 2.5 eV on Fe)", "program": "dft"}, "notes": ["The remaining notes are on the crystal's structure and ground state.", "In our tests on oxides, the gap in r²SCAN with a U missed measured ones by 0.5 eV on average, and was about as often too wide as too narrow.", "r²SCAN+U can choose the wrong magnetic order, or give one to a crystal that really has none."], "structure": {"cell": {"a": 10.484, "b": 13.47, "c": 6.542}, "sites": [["Sr", "4e", 0, 0.25, 0.4002], ["Fe", "4a", 0, 0, 0], ["Fe", "8g", 0.25, 0.6321, 0.25], ["P", "4e", 0, 0.25, 0.9052], ["P", "8g", 0.25, 0.0733, 0.25], ["O", "8h", 0, 0.1574, 0.0417], ["O", "8i", 0.1164, 0.25, 0.76], ["O", "16j", 0.1386, 0.0012, 0.796], ["O", "16j", 0.2103, 0.1363, 0.4329]], "relaxed_in": "r²SCAN+U (U = 2.5 eV on Fe)", "starting_structure": "a measured one from the Crystallography Open Database"}, "ground_state": {"method": "r²SCAN+U", "program": "dft", "energy_above_hull_meV_per_atom": 0, "magnetic_order": "antiferromagnetic"}, "notes_on_the_results": {"notes": ["It was stopped before it finished."]}, "run_times": {"this_calculation": ["HSE06 single point, unfinished (76 atoms, 12 k-points, spin-polarised): 5.0 h on 16 vCPUs (AMD EPYC)."]}}